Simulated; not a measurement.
{"formula": "Y4Sb3Te", "space_group": "Pm-3m", "property": "relaxed structure and formation energy", "method": {"name": "r²SCAN+rVV10", "program": "dft"}, "notes": ["A learned potential took the relaxation's first steps, and DFT finished it. No distortion of lower symmetry was looked for, except any that an order of spins or orbitals brings, so the crystal may be unstable against one.", "The values with spin–orbit coupling rest on a further run, with no atom moved. All the others leave it out.", "The hull is built from a list of measured and predicted phases of these elements, in the same method. Most of those were relaxed by a learned potential and then loosely by DFT, which in a few left the potential's cell as it was.", "In our tests the cohesive energies of 22 transition metals missed by 0.4 eV per atom on average, and a compound carries its elements' errors in proportion.", "The states at the Fermi level are averaged over about 0.1 eV.", "A label such as Y1 counts that element's sites, in the structure's order.", "The formation energy is relative to hcp Y (ferromagnetic in r²SCAN+rVV10, unlike the real metal; the moments lower that metal by about 40 meV per Y atom), rhombohedral Sb and trigonal Te."], "structure": {"cell": {"a": 6.169}, "sites": [["Y", "1a", 0, 0, 0], ["Y", "3c", 0, 0.5, 0.5], ["Sb", "3d", 0.5, 0, 0], ["Te", "1b", 0.5, 0.5, 0.5]], "relaxed_in": "r²SCAN+rVV10", "before_relaxation": {"source": "a calculated one from the Alexandria database", "space_group": "Pm-3m", "cell": {"a": 6.199}, "sites": [["Y", "1a", 0, 0, 0], ["Y", "3c", 0, 0.5, 0.5], ["Sb", "3d", 0.5, 0, 0], ["Te", "1b", 0.5, 0.5, 0.5]]}}, "values": {"formation_energy_eV_per_atom": -1.482, "energy_above_hull_meV_per_atom": 6, "cohesive_energy_eV_per_atom": 5.02, "band_gap_eV": 0.0, "states_at_fermi_level_per_eV_per_atom": 0.24, "unenhanced_sommerfeld_coefficient_mJ_per_K2_per_mol_of_atoms": 0.56, "density_g_per_cm3": 6.0, "volume_Å3_per_atom": 29.34, "magnetic_order": "none", "formation_energy_with_spin_orbit_eV_per_atom": -1.481, "band_gap_with_spin_orbit_eV": 0.0, "states_at_fermi_level_with_spin_orbit_per_eV_per_atom": 0.24, "dimensions_of_bonding": 3, "is_polar": false, "nearest_neighbours_Å": {"Y–Sb": 3.08, "Y–Te": 3.08}, "neighbours": {"Y1": "6 Sb at 3.08 Å [octahedron]", "Y2": "4 Sb at 3.08 Å and 2 Te at 3.08 Å", "Sb": "6 Y at 3.08 Å [octahedron]", "Te": "6 Y at 3.08 Å [TeY₆ octahedron]"}, "lowest_mixture_of_other_formulas": [{"formula": "Y3Sb2Te", "space_group": "Immm", "share_of_atoms": 0.5, "formation_energy_eV_per_atom": -1.506, "structure_is_from": "OQMD"}, {"formula": "Y6Sb5Te", "space_group": "C2/m", "share_of_atoms": 0.5, "formation_energy_eV_per_atom": -1.47, "structure_is_from": "Alexandria"}], "energy_above_that_mixture_meV_per_atom": 6}, "notes_on_the_results": {"notes": ["Another structure of this formula, one from Alexandria in space group Pmmm, lies 3 meV per atom below the crystal, which counts as a tie, and has nearly the same volume.", "No lower state came from starting with parallel spins."], "on_the_method": {"known_error": "On compounds with a large volume per atom in our tests, it missed measured formation enthalpies by 0.06 eV per atom and volumes by 1.7% on average. Its competing phases and elements may have used any of our builds. Put on one zero, their energies agreed within 0.13 meV per atom in nine of ten, but about one magnetic run in fifty ended in another state."}}, "run_times": {"relaxation_and_ground_state": ["The learned potential PET-MAD, first guess at the structure, which DFT may not use (8 atoms): 8 s on 4 vCPUs (AMD EPYC).", "r²SCAN+rVV10 single point, 5 runs (8 atoms): from 6 s (128 k-points, light settings) to 14 s (54 k-points, spin-polarised) on 4 vCPUs (Intel Xeon), summing to 51 s.", "r²SCAN+rVV10 relaxation (8 atoms, 256 k-points, 4 steps): 7 s on 16 vCPUs (Intel Xeon).", "r²SCAN+rVV10 single point with band energies (8 atoms, 256 k-points, bands at 44 k-points): 19 s on 4 vCPUs (Intel Xeon).", "r²SCAN+rVV10 single point with density of states (8 atoms, 5×5×5 k-mesh, 10×10×10 k-mesh for the density of states): 12 s on 4 vCPUs (Intel Xeon).", "r²SCAN+rVV10+SOC single point with density of states (8 atoms, 5×5×5 k-mesh, 10×10×10 k-mesh for the density of states): 18 s on 16 vCPUs (Intel Xeon).", "Together these used 13 vCPU-minutes."]}}